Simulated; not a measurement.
{"formula": "Cs2AlTe3O12", "space_group": "R-3m", "property": "magnetic ordering temperature, exchange couplings and magnons", "method": {"name": "r²SCAN linear response, with a classical Monte Carlo", "program": "The DFT code and UppASD 6.0.2"}, "notes": ["These values belong to the calculated collinear order, which may well not be the real one, and another order would have others.", "The spins are turned slightly, with all the electrons free to relax, and the energy is mapped on E = −Σ J e·e over pairs of unit vectors, so a positive J favours parallel spins.", "The Curie–Weiss temperature is much rougher than an ordering temperature, and can have the wrong sign where couplings compete.", "A coupling's neighbours are the number of such pairs that an atom of its first site has, on average.", "An element's sites are numbered as they come in the structure.", "The values leave out spin–orbit coupling.", "The remaining notes are on the crystal's structure and ground state.", "Without a U, r²SCAN can turn an insulating oxide or halide with moments into a metal.", "r²SCAN can give a metal moments that are too large, or that the real one lacks, and can choose the wrong order."], "caution": "Some of these results are doubtful; see the notes after them.", "structure": {"cell": {"a": 7.216, "c": 17.067}, "sites": [["Cs", "6c", 0, 0, 0.3707], ["Al", "3a", 0, 0, 0], ["Te", "9d", 0.5, 0, 0.5], ["O", "18h", 0.1266, 0.8734, 0.9389], ["O", "18h", 0.1304, 0.8696, 0.1934]], "relaxed_in": "r²SCAN", "starting_structure": "a calculated one from the Materials Project"}, "values": {"curie_temperature_K": 64, "mean_field_temperature_K": 100, "curie_weiss_temperature_K": 100, "model_keeps_the_order": true, "magnon_bandwidth_meV": 444, "spin_wave_stiffness_meV_Å2": 543, "exchange_stiffness_pJ_per_m": 0.85, "mean_spins_with_what_they_induce_μB": {"O1": 0.17}, "chief_couplings": [{"pair": "O1–O1", "distance_Å": 2.62, "neighbours": 2, "J_meV": 6.13}, {"pair": "O1–O1", "distance_Å": 2.74, "neighbours": 2, "J_meV": 2.78}, {"pair": "O1–O1", "distance_Å": 3.74, "neighbours": 1, "J_meV": 1.82}, {"pair": "O1–O1", "distance_Å": 3.79, "neighbours": 1, "J_meV": 0.97}, {"pair": "O1–O1", "distance_Å": 4.48, "neighbours": 2, "J_meV": 0.39}, {"pair": "O1–O1", "distance_Å": 5.12, "neighbours": 4, "J_meV": 0.55}, {"pair": "O1–O1", "distance_Å": 7.32, "neighbours": 2, "J_meV": 0.61}]}, "ground_state": {"method": "r²SCAN", "program": "dft", "energy_above_hull_meV_per_atom": 7, "magnetic_order": "ferromagnetic", "kind_of_order_is_decided_in_this_method": false}, "notes_on_the_results": {"notes": ["No d or f shell in it has a moment of over 0.25 μB, so the model takes the atoms with the largest moments for its spins. Such moments needn't act as rigid spins, so its temperatures may be far off.", "An oxide or a halide without a gap is often a false metal, whose couplings can be far from the real crystal's.", "In this calculation it is a metal.", "All of one atom's couplings add up to: O1 +25.9 meV. The model fades them out between 12 and 24 Å, and each sum is of the faded ones, though the chief couplings are given whole.", "In the model this order is stable against every small turn, so no spiral, canting or other order lies lower.", "Moments this small change their size as they turn, which the model leaves out, so the temperatures may be wrong by a factor of two or more.", "The magnons are from linear spin-wave theory without anisotropy. Their stiffness is the geometric mean of three principal values that run from 400 to 980 meV Å². The higher magnons would be broadened by the electrons' spin flips. The model holds these small moments at a fixed size, so its magnons may be far off.", "The response is on a k-mesh of 343 points, with a smearing of 0.1 eV.", "A metal's distant couplings converge slowly. In our test on 142 metals of up to 16 atoms, by the force theorem, a k-mesh 1.5 times as fine, with the couplings faded out by 36 Å, changed the mean-field temperature by a median 1%. It changed those stiffnesses and magnon speeds that we would give as values by a median 3%, and one in ten by over 14%, and it reversed the order's stability against small turns in 9 of the metals.", "The remaining notes are on the crystal's structure and ground state.", "The magnetic order is undecided, since a rougher run with opposed spins, which are slight within the atomic spheres, ended near or below parallel spins and wasn't followed up.", "The ground state's Fermi level lies about 0.2 eV below a gap of about 1.8 eV, with 1 hole between them for every 18 atoms."]}, "run_times": {"this_property": ["r²SCAN single point (18 atoms, 4×4×4 k-mesh, spin-polarised, light settings): 16 s on 4 vCPUs (Intel Xeon).", "r²SCAN single point with exchange couplings (18 atoms, 7×7×7 k-mesh, spin-polarised): 9.1 min on 8 vCPUs (Intel Xeon).", "UppASD, classical Heisenberg Monte Carlo temperature scan with the model's ground state and spin waves (6 spins and 4,077 couplings per cell, supercells of some thousands of spins): 4.6 min on 2 vCPUs (AMD EPYC).", "Together these used 83 vCPU-minutes."]}}